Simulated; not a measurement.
{"material": "amorphous Hf₆₂Al₃₈ oxide", "family": "optical oxide films and glasses", "design": {"base": "Hf", "second": "Al", "second_percent": 38, "third": null, "third_percent": 0, "fourth": null, "fourth_percent": 0}, "nominal_atomic_percent": {"Al": 13.52, "Hf": 22.06, "O": 64.41}, "method": "One cell of this glass, which learned potentials quenched from the melt and DFT then relaxed. One cell's values scatter about the glass's. Springs kept the hot anions from pairing. So fast a quench leaves more disorder than a real glass has, and the composition may really crystallise or unmix. VASP then calculated the cells in r²SCAN+rVV10 at one k-point, without spin. A cell counts as relaxed if no force is over 0.15 eV/Å. A learned potential proposes how the ions follow a strain or a field, and directions in which it slides are pinned. That can leave one cell's modulus a fifth too high. The moduli are Voigt's averages, an upper bound. Neighbours are counted within 1.32 times the cation's usual distance to its three nearest anions, and their means are over the cations. The mean bond length averages each kind of bond's median. The formation energy is from the elements' crystals and molecules, whose runs had their own cutoff and k-meshes, with no correction. The electrons' responses are plain r²SCAN's. The spectrum is of independent electrons on a finer mesh, with the empty bands raised by HSE06's shift. Tauc's line is fitted where α is 30,000 to 200,000 per cm, and no gap is given where it ends well below the cells' lowest transitions. The index is at 633 nm, from ε∞ in a finite field, with that spectrum's dispersion.", "check_against_measurements": {"summary": "Against measurements on dense films and bulk glasses of oxides and oxynitrides, this method's mean error, and its root-mean-square error in a change, were: density 1% low and 5% (45 cases); Young's modulus 18% low and 21% (29 cases); index 1% high and 3% (34 cases); dielectric constant κ 3% low and 37% (76 cases); Tauc gap 13% low and 23% (31 cases, and 1 with no value). Over amorphous materials of all sorts, they were 1% high and 2% for 50 bond lengths, and 1% high and 13% for 53 coordination numbers. No formation energy or thermal conductivity was compared.", "properties": {"density": {"bar": "met", "least_change_taken_as_resolved": "12%"}, "Young's modulus": {"bar": "missed, with an error in a change of 21% (23% among films), against a bar of 11% and 64% for predicting no change", "least_change_taken_as_resolved": "26%"}, "refractive index": {"bar": "missed, with an error in a change of 4.1% among films, against a bar of 3.5% and 19% for predicting no change", "least_change_taken_as_resolved": "7%"}, "dielectric constant κ": {"bar": "missed, with an error in a change of 37% (45% among films), against a bar of 15% and 90% for predicting no change", "least_change_taken_as_resolved": "57%"}, "Tauc gap": {"bar": "missed, with an error in a change of 23%, against a bar of 9% and 39% for predicting no change", "least_change_taken_as_resolved": "26%"}, "mean bond length": {"bar": "missed, with an error in a change of 2.7% among films, against a bar of 2% and 22% for predicting no change", "least_change_taken_as_resolved": "4%"}, "mean coordination number": {"bar": "missed, with an error in a change of 13% (15% among films), against a bar of 10% and 69% for predicting no change", "least_change_taken_as_resolved": "17%"}}}, "atoms_in_the_cell": {"Al": 14, "Hf": 23, "O": 67}, "density_g_per_cm3": 7.572, "youngs_modulus_gpa": 141.889, "mean_coordination": 5.838, "mean_bond_length_angstrom": 2.033, "formation_energy_ev_per_atom": -3.535, "static_dielectric_constant": 16.926, "refractive_index": 1.972, "tauc_gap_ev": 5.58, "bulk_modulus_gpa": 110.866, "shear_modulus_gpa": 55.137, "electronic_dielectric_constant": 3.79, "hse06_gap_between_levels_at_gamma_ev": 5.323, "failures": [], "structure_from_the_learned_potential": {"cubic_cell_side_angstrom": 10.694, "positions_angstrom": {"Al": [[6.052, 1.317, 0.993], [3.815, 10.045, 0.077], [6.436, 10.318, 3.25], [0.908, 10.525, 2.148], [8.142, 9.662, 9.861], [5.85, 2.523, 6.125], [0.969, 0.637, 4.942], [2.194, 10.679, 8.3], [8.426, 4.534, 9.324], [5.608, 8.828, 8.279], [7.557, 0.943, 8.355], [9.794, 6.049, 7.333], [9.222, 7.354, 10.27], [8.288, 4.877, 5.447]], "Hf": [[4.376, 10.549, 5.789], [10.361, 2.476, 7.302], [2.829, 3.646, 5.854], [3.297, 8.595, 3.353], [7.044, 7.756, 5.865], [5.944, 8.033, 1.259], [6.156, 4.936, 0.53], [3.662, 1.532, 3.256], [8.755, 5.334, 2.359], [0.115, 3.174, 3.772], [3.243, 7.11, 9.936], [2.029, 1.692, 0.357], [2.224, 7.229, 6.76], [7.736, 2.424, 3.319], [5.394, 5.726, 7.743], [4.817, 2.754, 9.133], [5.723, 5.626, 3.704], [1.961, 4.361, 9.461], [2.862, 4.673, 2.581], [1.109, 6.977, 1.612], [8.4, 0.031, 5.33], [10.4, 9.372, 7.421], [9.444, 2.176, 0.316]], "O": [[2.656, 0.294, 1.862], [8.812, 1.011, 7.158], [6.43, 0.83, 5.605], [6.819, 10.051, 8.749], [0.696, 3.197, 10.668], [6.958, 3.639, 5.238], [9.395, 6.016, 9.081], [2.621, 6.733, 2.982], [10.478, 10.223, 5.52], [2.594, 0.167, 4.614], [4.334, 8.953, 9.474], [9.634, 8.823, 9.286], [4.092, 4.549, 4.296], [9.523, 4.695, 4.197], [7.206, 9.152, 4.397], [6.989, 4.2, 2.607], [4.289, 2.001, 5.221], [3.607, 0.554, 7.465], [0.753, 4.905, 2.566], [7.08, 6.428, 1.731], [5.254, 6.707, 10.549], [3.919, 7.068, 7.906], [3.166, 2.796, 1.629], [4.635, 3.718, 7.037], [2.882, 2.466, 9.428], [5.769, 2.992, 0.158], [7.722, 1.806, 1.265], [8.502, 9.064, 6.622], [8.512, 0.677, 9.873], [5.494, 9.103, 6.545], [0.949, 2.273, 5.669], [6.335, 10.059, 1.479], [9.812, 6.782, 1.167], [5.194, 7.575, 3.19], [2.22, 3.1, 3.873], [3.131, 8.404, 5.339], [2.365, 5.583, 0.555], [6.546, 7.364, 8.027], [0.464, 1.064, 3.316], [0.577, 0.657, 7.972], [8.264, 6.269, 6.557], [5.66, 1.648, 2.748], [1.39, 3.585, 7.697], [7.728, 8.234, 0.061], [9.235, 2.994, 9.077], [0.162, 0.742, 0.799], [7.651, 6.206, 4.192], [1.738, 9.081, 7.69], [1.775, 6.191, 8.684], [1.183, 8.863, 2.631], [9.584, 4.323, 6.807], [3.939, 8.698, 1.248], [4.063, 4.73, 9.327], [4.77, 0.832, 10.558], [1.623, 7.973, 0.025], [6.702, 4.689, 8.995], [4.699, 10.22, 3.695], [4.72, 5.118, 1.908], [9.465, 3.122, 2.25], [8.311, 4.533, 0.388], [8.015, 0.436, 3.363], [0.114, 7.376, 6.837], [2.328, 10.639, 10.03], [5.613, 6.204, 5.792], [6.299, 2.054, 7.914], [2.136, 5.457, 5.86], [9.192, 2.128, 4.794]]}}, "structure_relaxed_by_dft": {"cubic_cell_side_angstrom": 10.68, "positions_angstrom": {"Al": [[6.05, 1.319, 0.984], [3.8, 10.032, 0.08], [6.436, 10.314, 3.235], [0.885, 10.508, 2.144], [8.118, 9.659, 9.868], [5.835, 2.523, 6.121], [0.969, 0.63, 4.932], [2.205, 0.012, 8.284], [8.429, 4.527, 9.298], [5.608, 8.814, 8.274], [7.545, 0.946, 8.358], [9.798, 6.053, 7.322], [9.214, 7.352, 10.248], [8.27, 4.885, 5.445]], "Hf": [[4.378, 10.532, 5.782], [10.318, 2.462, 7.238], [2.814, 3.632, 5.861], [3.291, 8.597, 3.341], [7.034, 7.746, 5.856], [5.93, 8.011, 1.248], [6.153, 4.912, 0.519], [3.655, 1.536, 3.253], [8.755, 5.325, 2.346], [0.129, 3.173, 3.773], [3.228, 7.095, 9.922], [1.999, 1.685, 0.364], [2.221, 7.231, 6.743], [7.737, 2.435, 3.34], [5.381, 5.715, 7.744], [4.78, 2.707, 9.109], [5.719, 5.612, 3.693], [1.947, 4.348, 9.441], [2.864, 4.675, 2.58], [1.101, 6.975, 1.614], [8.386, 0.011, 5.333], [10.389, 9.382, 7.422], [9.413, 2.206, 0.314]], "O": [[2.644, 0.278, 1.867], [8.814, 0.949, 7.177], [6.42, 0.83, 5.611], [6.807, 10.041, 8.74], [0.672, 3.205, 10.656], [6.952, 3.626, 5.222], [9.395, 6.011, 9.072], [2.62, 6.73, 2.968], [10.464, 10.207, 5.511], [2.594, 0.163, 4.609], [4.342, 8.935, 9.475], [9.619, 8.834, 9.286], [4.09, 4.54, 4.287], [9.474, 4.659, 4.182], [7.196, 9.144, 4.382], [6.983, 4.189, 2.59], [4.282, 2.002, 5.212], [3.645, 0.587, 7.482], [0.741, 4.907, 2.578], [7.074, 6.402, 1.709], [5.231, 6.683, 10.534], [3.905, 7.058, 7.894], [3.151, 2.787, 1.624], [4.623, 3.702, 7.034], [2.842, 2.45, 9.417], [5.772, 2.974, 0.131], [7.71, 1.813, 1.285], [8.492, 9.031, 6.615], [8.483, 0.69, 9.88], [5.494, 9.085, 6.541], [0.978, 2.266, 5.653], [6.331, 10.049, 1.464], [9.79, 6.771, 1.159], [5.189, 7.559, 3.179], [2.23, 3.103, 3.864], [3.151, 8.404, 5.332], [2.35, 5.577, 0.554], [6.534, 7.35, 8.021], [0.473, 1.078, 3.311], [0.592, 0.677, 7.941], [8.26, 6.27, 6.556], [5.654, 1.634, 2.747], [1.379, 3.578, 7.673], [7.71, 8.213, 0.057], [9.219, 2.985, 9.026], [0.134, 0.744, 0.806], [7.643, 6.209, 4.182], [1.757, 9.094, 7.665], [1.764, 6.186, 8.662], [1.166, 8.849, 2.637], [9.587, 4.335, 6.779], [3.929, 8.688, 1.25], [4.048, 4.7, 9.309], [4.754, 0.833, 10.542], [1.613, 7.974, 0.024], [6.707, 4.711, 8.995], [4.701, 10.209, 3.695], [4.716, 5.099, 1.897], [9.462, 3.102, 2.262], [8.333, 4.476, 0.381], [8.011, 0.454, 3.375], [0.12, 7.39, 6.83], [2.317, 10.622, 10.017], [5.621, 6.165, 5.789], [6.309, 2.07, 7.9], [2.134, 5.453, 5.839], [9.209, 2.118, 4.862]]}}, "run_times": ["melt and quench on the learned potential PET-MAD-S 1.6 (with VASP's single points, to correct its pressure), 4 runs (101 to 104 atoms): 3,769 to 8,519 s each on 4 vCPUs (AMD EPYC, Intel Xeon).", "r²SCAN+rVV10 relaxation in VASP, 6 runs (101 to 104 atoms): 342 to 562 s each on 16 vCPUs (AMD EPYC, Intel Xeon).", "r²SCAN response to a field in VASP, 4 runs (101 to 104 atoms): 656 to 1,629 s each on 16 vCPUs (AMD EPYC, Intel Xeon).", "r²SCAN+rVV10 force constants in VASP, 4 runs (101 to 104 atoms): 468 to 982 s each on 16 vCPUs (AMD EPYC, Intel Xeon).", "r²SCAN+rVV10 elastic constants in VASP, 6 runs (101 to 104 atoms): 790 to 1,553 s each on 16 vCPUs (AMD EPYC, Intel Xeon).", "HSE06 levels in VASP, 4 runs (101 to 104 atoms): 134 to 232 s each on 16 vCPUs (AMD EPYC, Intel Xeon).", "r²SCAN optical spectrum in VASP, 4 runs (101 to 104 atoms): 490 to 878 s each on 16 vCPUs (AMD EPYC, Intel Xeon).", "melt and quench on the learned potential PET-MAD-S 1.6, 2 runs (104 atoms): 3,423 to 3,674 s each on 4 vCPUs (Intel Xeon)."]}